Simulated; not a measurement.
{"formula": "CaMgSi", "space_group": "Pnma", "property": "sound speeds, the Debye temperature, and rough estimates of the thermal conductivity", "method": {"name": "Christoffel's equation for sound, starting from the crystal as relaxed in rVV10", "program": "VASP 6.6.1", "run_in": "rVV10", "by_quantity": ["Debye temperature, longitudinal speed of sound, transverse speed of sound: rVV10, from the elastic constants"], "in_general": "The elastic constants, from strained cells in the ground state's own method, give the speeds and the Debye temperature. Cahill's model gives the conductivity of a glass, and Slack's formula a rough one for the crystal, with no scattering calculated and the anharmonicity guessed from Poisson's ratio. In our test on 51 measured crystals, with r²SCAN's elastic constants, Slack's was typically off by a factor of 2.6, either way. The ground state's own program gives the stresses. Our own scripts fit the elastic constants to them, and apply the published formulas."}, "values": {"longitudinal_sound_speed_of_a_polycrystal_in_km/s": 6.81, "shear_sound_speed_of_a_polycrystal_in_km/s": 4.22, "Debye_mean_of_the_sound_speeds_in_km/s": 4.65, "highest_sound_speed_in_any_direction_in_km/s": 7.19, "lowest_sound_speed_in_any_direction_in_km/s": 3.79, "acoustic_impedance_of_a_polycrystal_in_MRayl": 15.3, "Debye_temperature_from_the_elastic_constants_in_K": 488, "least_lattice_thermal_conductivity_at_300_K_by_Cahill's_model_in_W/(m_K)": 0.91, "lattice_thermal_conductivity_at_300_K_by_Slack's_formula_in_W/(m_K)": null}, "structure": {"cell": {"a": 7.454, "b": 4.424, "c": 8.295}, "sites": [["Ca", "4c", 0.0196, 0.25, 0.1807], ["Mg", "4c", 0.1436, 0.25, 0.5628], ["Si", "4c", 0.2686, 0.25, 0.8847]], "relaxed_in": "rVV10", "starting_structure": "a measured one from the Crystallography Open Database"}, "notes_on_the_results": {"notes": ["Sound, from the elastic constants by VASP's rVV10: in a polycrystal 6.81 km/s lengthwise and 4.22 in shear, from a bulk modulus of 50.6 GPa, a shear modulus of 40.0 GPa and a density of 2.24 g/cm³. Its acoustic impedance is 15.3 MRayl.", "The three waves' speeds in km/s are 6.83, 4.27 and 4.13 along a; 7.01, 4.59 and 4.27 along b; 6.29, 4.59 and 4.13 along c. Over all directions they range from 3.79 to 7.19.", "Debye temperature: 488 K, from a mean speed of 4.65 km/s, which is over the single crystal's directions and weights the slowest waves most.", "Cahill's model gives 0.91 W/(m K) at 300 K for the conductivity that its lattice would have as a glass, which is roughly the least that it could have.", "In rVV10 it is a metal, whose electrons carry and scatter heat, so Slack's estimate is left out."]}, "run_times": {"this_calculation": ["The learned potential PET-OMat, finite-difference Hessian to precondition DFT's relaxation, 6 runs (12 atoms): 9 s each on 4 vCPUs (Intel Xeon), summing to 54 s.", "VASP, rVV10 relaxation in a fixed cell for the elastic constants, 6 runs (12 atoms, 728 k-points, 3 steps): 20 to 26 min each on 16 vCPUs, summing to 2.4 h.", "Together these used 38 vCPU-hours."]}}